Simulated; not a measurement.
{"series": "Selective deposition: each precursor, with no inhibitor, on two surfaces. The first is bare Ru(0001), and the second is hydroxylated hexagonal La₂O₃(0001), with 10.0 OH per nm²", "what_changes": "the precursor", "about": "These values are gathered from the members' own records, and the series may have further members that aren't given here. A pair of members is compared in the methods that have both. The methods disagree on it if two put it in opposite orders, each by more than any stated margin, and it's otherwise too close to tell if one is within that margin. Signs are counted likewise. A percentage is null where the mean size is within the margin. Agreement between methods doesn't show that they're right.", "quantities": [{"quantity": "log₁₀ of the precursor's uptake on the first surface over that on the second, at 250 °C", "methods_and_checks": ["Plane-wave PAW DFT, on periodic slabs. Learned potentials quenched any glass and proposed the poses and paths, and r²SCAN+rVV10 refined the lowest, so it gives the structures, bond lengths and charges. The other functionals' energies are single points on those structures, with hybrids only where the slab has a gap. A lower pose or path may exist, and only a few sorts of first reaction were searched. Rates are by transition-state theory, with the precursor at 10 Pa, and some vibrations only estimated. They can't exceed the collisions, so methods that reach that limit agree whatever their barriers. The precursor's uptake is how often an empty site gains it for at least a second. Where the bound molecule stays that long, every collision is assumed to count, less any that a calculated saddle before that state turns back. Otherwise it's the collisions times the chance of its likeliest reaction that leaves its central atom there. It has a range where a product can fall back or carry that atom off, or where the whole molecule, if it ignored its neighbours, would fill most sites but leaves within a second, as the further step that uses that state up takes a second or no time. Where r²SCAN+rVV10 has a by-product leave within that second, its calculated exit is the further step, and gives no range. A method that gives a member such a range has no value for it, so the tallies leave it out, and can overstate the agreement. An H that splits off on a metal is assumed not to return. rev-vdW-DF2 and optB88-vdW are close kin, so their agreement shows little. A star marks what is bound to the surface, and ·H a molecule or ligand that has taken up a hydrogen. This method's transition states missed our check against measurements: r²SCAN+rVV10 put 18 of 19, mostly of small molecules on silicon and metals, lower against the gas than experiments do, and was off by 0.38 eV on average (76% of their mean size, or 3.7 decades in a rate at 250 °C), and rev-vdW-DF2 by 0.30 eV (59%). A second check judged r²SCAN+rVV10's mean errors by pass marks that we fixed beforehand. Its measurements are mostly of small molecules, and its desorptions mostly of weakly bound ones, near 200 K. The 55 free-energy barriers to desorption from metals were 22% off, mostly too high, which passes, but is no better than guessing one value for all (rev-vdW-DF2 was 30% off, mostly too low, and misses). Without Au and Ag r²SCAN+rVV10's error is 32%, which would miss. The 31 on bare oxides and graphite were 18% off, which passes (rev-vdW-DF2 was 29% off, and misses). The 20 prefactors of desorption were 1.5 decades off, mostly too high, which only just passes, but is no better than guessing one value for all. The 16 free-energy barriers to a first reaction on metals were 26% off, mostly too low, which misses (rev-vdW-DF2 was 26% off, mostly too low, and misses). The 14 free-energy barriers to a layer's decomposition on metals were 51% off, mostly too high, which misses, and is no better than guessing one value for all (rev-vdW-DF2 was 50% off, and misses). The worst was four times too high, in a perfect layer that left its fragments no free site, and 3 more layers gave no value. The 10 chances that a precursor reacts at a collision were 4.2 decades off, too high in 8, which misses, and is no better than guessing one value for all (rev-vdW-DF2 was 4.0 decades off, too high in 8, and misses). About half of those references are our estimates from the dose that saturates a face, whereas the calculation is for its best site. The 12 chances that H₂ or CH₄ reacts at a collision with a metal were 1.6 decades off, too high in 12, which passes (rev-vdW-DF2 was 1.0 decades off, too high in 10, and passes). The 43 full layers' densities were 27% off, which misses. On metals the outcome was right for 42 of 43 molecules that react on heating, and 18 of 27 that leave whole, which misses. Another 5 of its slowest cases hadn't ended. No rate was checked for a precursor of Mo, Ru or Hf, on a native oxide, or for any precursor on a layer. Such calculations failed our test of whether they predict a measured selectivity. A kinetic rule, which we fixed beforehand, turned their energies into a call of growth on one surface, on the other, or with no selectivity. It was right for 22 of 50 published cases (44%), where always saying “no selectivity” is right for 25. Of the 25 selective cases it got 6 and had 3 backwards, and it called 9 of the other 25 selective. Where all the functionals agreed it was right for 19 of 38. On 24 further cases it got 11, as does that same guess. This tests the slabs, the energies and that rule together, and says nothing of any one energy's accuracy. The simpler comparisons of rates that are given here weren't tested themselves, and neither they nor the methods' agreement should be read as a forecast of whether or where a film grows. Each surface is one small, ideal patch, which is taken to stay as it is. A rate is that of the most reactive site that was found, however scarce, so a face with few such sites can seem as reactive as one with many. Steps, grain boundaries, dirt, later reactions, the precursor's decomposition in the gas and the growth of nuclei are left out, so a ratio of first steps' rates isn't a film's selectivity."], "members": [{"member": "Ru(EtCp)₂ [bis(ethylcyclopentadienyl)ruthenium]", "note": "By r²SCAN+rVV10, on Ru(0001) the precursor binds by 3.2 eV and stays, and is assumed to be taken up at every collision, which is an upper limit, as any barrier on its way in is left out. On Ru(0001) its bound state already has a bond far longer than in the gas, and so is partly reacted. On La₂O₃ the precursor is taken up by reacting (O–H* + Ru(EtCp)₂ → O–Ru(EtCp)* + EtCpH), at under 10^-10 s⁻¹. Its calculated uptake is at least tenfold faster on Ru(0001) by all 3 methods. Its binding on Ru(0001) has these doubts. The bound molecule comes within 2.3 Å of its periodic image, so its energy includes that contact. The bound molecule has a bond far longer than in the gas (Ru–C, by 114%), so it's only loosely called whole. Its binding, and the barriers that count from it, are those of a molecule that has already opened or partly come apart.", "r²SCAN+rVV10": 17.8, "rev-vdW-DF2": 19.3, "optB88-vdW": 15.7}, {"member": "RuO₄ [ruthenium tetroxide]", "note": "By r²SCAN+rVV10, on Ru(0001) the precursor binds by 4.8 eV and stays, and is assumed to be taken up at every collision, which is an upper limit, as any barrier on its way in is left out. On La₂O₃ the precursor is taken up by reacting (O–H* + RuO₄ → O–RuO₃(OH)* (one of its paths)), at about 10^-5 s⁻¹, or at about 10^4 s⁻¹ if the whole molecule, which fills most sites but leaves within a second, is used up at once. Its calculated uptake is left undecided between the two by r²SCAN+rVV10 and optB88-vdW, but at least tenfold faster on Ru(0001) by rev-vdW-DF2. Its binding on Ru(0001) has these doubts. The search for poses also met a reacted state (RuO₄ → RuO₂* + O* + O*) at about -6.7 eV in r²SCAN+rVV10, below the bound molecule and every product on the surface that is given. No path to it is given, so the molecule may be held more firmly than these values and rates suggest. One of its paths starts from a minimum at about -5.3 eV in r²SCAN+rVV10, which lies below the bound molecule but wasn't counted as whole. A molecule that settles there is held more firmly, and may face higher barriers, than is given. Its binding on La₂O₃ has these doubts. In r²SCAN+rVV10 both the bound molecule and the face have gained spin, so an electron has probably moved between them, and the binding includes that. The program warned of the electronic state or energy of the bound molecule (changed order). Its reaction on La₂O₃ has these doubts. Its reaction energy is that of a lower form of the product, to which no way was calculated."}]}, {"quantity": "the precursor's binding energy on the first clean surface less that on the second, in eV, which is negative where the first binds it more strongly", "methods_and_checks": ["Plane-wave PAW DFT, on periodic slabs. Learned potentials quenched any glass and proposed the poses and paths, and r²SCAN+rVV10 refined the lowest, so it gives the structures, bond lengths and charges. The other functionals' energies are single points on those structures, with hybrids only where the slab has a gap. A lower pose or path may exist, and only a few sorts of first reaction were searched. This method's transition states missed our check against measurements: r²SCAN+rVV10 put 18 of 19, mostly of small molecules on silicon and metals, lower against the gas than experiments do, and was off by 0.38 eV on average (76% of their mean size, or 3.7 decades in a rate at 250 °C), and rev-vdW-DF2 by 0.30 eV (59%). A second check judged r²SCAN+rVV10's mean errors by pass marks that we fixed beforehand. Its measurements are mostly of small molecules, and its desorptions mostly of weakly bound ones, near 200 K. The 55 free-energy barriers to desorption from metals were 22% off, mostly too high, which passes, but is no better than guessing one value for all (rev-vdW-DF2 was 30% off, mostly too low, and misses). Without Au and Ag r²SCAN+rVV10's error is 32%, which would miss. The 31 on bare oxides and graphite were 18% off, which passes (rev-vdW-DF2 was 29% off, and misses). The 20 prefactors of desorption were 1.5 decades off, mostly too high, which only just passes, but is no better than guessing one value for all. The 16 free-energy barriers to a first reaction on metals were 26% off, mostly too low, which misses (rev-vdW-DF2 was 26% off, mostly too low, and misses). The 14 free-energy barriers to a layer's decomposition on metals were 51% off, mostly too high, which misses, and is no better than guessing one value for all (rev-vdW-DF2 was 50% off, and misses). The worst was four times too high, in a perfect layer that left its fragments no free site, and 3 more layers gave no value. The 10 chances that a precursor reacts at a collision were 4.2 decades off, too high in 8, which misses, and is no better than guessing one value for all (rev-vdW-DF2 was 4.0 decades off, too high in 8, and misses). About half of those references are our estimates from the dose that saturates a face, whereas the calculation is for its best site. The 12 chances that H₂ or CH₄ reacts at a collision with a metal were 1.6 decades off, too high in 12, which passes (rev-vdW-DF2 was 1.0 decades off, too high in 10, and passes). The 43 full layers' densities were 27% off, which misses. On metals the outcome was right for 42 of 43 molecules that react on heating, and 18 of 27 that leave whole, which misses. Another 5 of its slowest cases hadn't ended. No rate was checked for a precursor of Mo, Ru or Hf, on a native oxide, or for any precursor on a layer. These are calculated steps on ideal slabs, and no forecast of whether or where a film grows, even where the methods agree. A rule that we built on such steps called 22 of 50 published cases of selective deposition rightly (44%), where always saying “no selectivity” gets 25."], "members": [{"member": "Ru(EtCp)₂ [bis(ethylcyclopentadienyl)ruthenium]", "note": "Its binding on Ru(0001) has these doubts. The bound molecule comes within 2.3 Å of its periodic image, so its energy includes that contact. The bound molecule has a bond far longer than in the gas (Ru–C, by 114%), so it's only loosely called whole. Its binding, and the barriers that count from it, are those of a molecule that has already opened or partly come apart.", "r²SCAN+rVV10": -2.15, "rev-vdW-DF2": -1.89, "optB88-vdW": -1.53}, {"member": "RuO₄ [ruthenium tetroxide]", "note": "Its binding on Ru(0001) has these doubts. The search for poses also met a reacted state (RuO₄ → RuO₂* + O* + O*) at about -6.7 eV in r²SCAN+rVV10, below the bound molecule and every product on the surface that is given. No path to it is given, so the molecule may be held more firmly than these values and rates suggest. One of its paths starts from a minimum at about -5.3 eV in r²SCAN+rVV10, which lies below the bound molecule but wasn't counted as whole. A molecule that settles there is held more firmly, and may face higher barriers, than is given. Its binding on La₂O₃ has these doubts. In r²SCAN+rVV10 both the bound molecule and the face have gained spin, so an electron has probably moved between them, and the binding includes that. The program warned of the electronic state or energy of the bound molecule (changed order).", "r²SCAN+rVV10": -3.45, "rev-vdW-DF2": -3.28, "optB88-vdW": -3.12}]}]}